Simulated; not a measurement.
{"formula": "Ca2LaAgTe4", "space_group": "P2/m", "property": "effective masses", "method": {"name": "r²SCAN+rVV10 without spin–orbit coupling or phonons, as the bare bands' conductivity masses, averaged over each edge's carriers at 300 K", "program": "The DFT code and BoltzTraP2 26.3.1", "known_error": "In our tests against HSE06 with spin–orbit coupling, r²SCAN's mean masses were 8% off for the electrons of 12 semiconductors and 13% off for the holes of nine, which were mostly too light."}, "notes": ["A carrier's mass is the harmonic mean over directions.", "The distance to the next band is the least at one k-point, among the states within 0.1 eV of the edge.", "Spin–orbit coupling on its heavy atoms can change the masses markedly.", "Coordinates of k are in the reciprocal axes of the conventional cell.", "The remaining notes are on the crystal's structure and ground state.", "r²SCAN+rVV10 puts Cu's and Ag's filled d levels too high, so such a compound's gap is typically 0.6 to 1.1 eV too narrow, and can close."], "structure": {"cell": {"a": 7.672, "b": 4.517, "c": 7.808, "beta": 109.72}, "sites": [["Ag", "1a", 0, 0, 0], ["Ca", "1f", 0, 0.5, 0.5], ["Ca", "1g", 0.5, 0, 0.5], ["La", "1e", 0.5, 0.5, 0], ["Te", "2m", 0.2451, 0, 0.746], ["Te", "2n", 0.2413, 0.5, 0.2444]], "relaxed_in": "r²SCAN+rVV10", "starting_structure": "a calculated one from the Alexandria database"}, "values": {"electron_mass_mₑ": 0.45, "electron_masses_by_direction_mₑ": {"along [101]": 0.3, "along b": 0.31, "along [10−1]": 7.5}, "electron_density_of_states_mass_mₑ": 0.8, "effective_density_of_conduction_states_at_300_K_per_cm3": 1.8e+19, "conduction_bottom_at": "Γ", "distance_to_the_next_conduction_band_eV": 1.31, "hole_mass_mₑ": 0.76, "hole_masses_by_direction_mₑ": {"along b": 0.36, "along [101]": 0.92, "at 2° from [10−1]": 8.4}, "hole_density_of_states_mass_mₑ": 1.5, "effective_density_of_valence_states_at_300_K_per_cm3": 4.8e+19, "valence_top_at": "zone-boundary point k = (0.5, 0, 0)", "distance_to_the_next_valence_band_eV": 0.14}, "ground_state": {"method": "r²SCAN+rVV10", "program": "dft", "energy_above_hull_meV_per_atom": 94, "magnetic_order": "none"}, "run_times": {"this_property": ["r²SCAN+rVV10 single point with band energies, 6 runs (8 atoms, 96 k-points): from 7 s (bands at 70 k-points) to 16 s (bands at 320 k-points) on 16 vCPUs (AMD EPYC), summing to 77 s.", "BoltzTraP2, band interpolation and Boltzmann transport (8 atoms, 6 bands, 647 irreducible k-points): 26 s on 4 vCPUs (AMD EPYC).", "Together these used 22 vCPU-minutes."]}}